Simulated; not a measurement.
{"formula": "CuNb2O6", "space_group": "C2/m", "property": "magnetic ground state among collinear orders", "method": {"name": "r²SCAN+U (U = 3 eV on Cu)", "program": "dft", "known_error": "It can choose the wrong order, or give one to a crystal that really has none, and on three antiferromagnets of divalent Cu in our tests, r²SCAN with a U made the strongest coupling 1.3 to 1.9 times the measured one. Its competing phases and elements may have used one too. Put on one zero, their energies agreed within 0.13 meV per atom in nine of ten, but about one magnetic run in fifty ended in another state."}, "notes": ["The moments are spins alone, and a site's is that within a sphere whose radius is about 0.4 of its atom's shortest bond.", "A label such as O1 counts that element's sites, in the structure's order.", "In our tests on ten oxides and oxychlorides of divalent Cu, the gap in r²SCAN with a U missed measured ones by 0.4 eV on average, and was from 1.0 too narrow to 0.4 too wide."], "caution": "Some of these results are doubtful; see the notes after them.", "structure": {"cell": {"a": 9.786, "b": 3.78, "c": 6.421, "beta": 113.42}, "sites": [["Cu", "2a", 0, 0, 0], ["Nb", "4i", 0.1844, 0, 0.6529], ["O", "4i", 0.0131, 0, 0.7142], ["O", "4i", 0.3044, 0, 0.4294], ["O", "4i", 0.3453, 0, 0.9136]], "relaxed_in": "r²SCAN+U (U = 3 eV on Cu)", "starting_structure": "a calculated one from the Open Quantum Materials Database"}, "values": {"magnetic_order": "antiferromagnetic", "kind_of_order_is_decided_in_this_method": true, "net_moment_μB_per_formula_unit": 0.0, "site_moments_μB": {"Cu": [0.73, -0.73], "O1": [0.04, -0.04], "O3": [0.05, -0.05]}, "list_of_orders": [{"order": "the ground state's order (spins opposed in none of the Cu–Cu pairs at 3.78 Å, none at 5.25 Å and all at 6.42 Å)", "energy_meV_per_magnetic_atom": -4.1}, {"order": "spins opposed in none of the Cu–Cu pairs at 3.78 Å, all at 5.25 Å and all at 6.42 Å", "energy_meV_per_magnetic_atom": -4.1}, {"order": "spins opposed in all of the Cu–Cu pairs at 3.78 Å, half at 5.25 Å and all at 6.42 Å", "energy_meV_per_magnetic_atom": -2.9}, {"order": "spins opposed in none of the Cu–Cu pairs at 3.78 Å, all at 5.25 Å and none at 6.42 Å", "energy_meV_per_magnetic_atom": -0.7}, {"order": "parallel spins", "energy_meV_per_magnetic_atom": 0}]}, "ground_state": {"method": "r²SCAN+U", "program": "dft", "energy_above_hull_meV_per_atom": 48}, "notes_on_the_results": {"notes": ["By their coarse meshes of k-points, the list's energies can be several meV off.", "The crystal lies 48 meV per atom above another structure of this formula, a measured one (COD 1006090) in space group P2_1/c.", "Spins are parallel out to 5.25 Å, and opposed in all of the Cu–Cu pairs at 6.42 Å and in all at 6.62 Å. The spins form alternating (001) layers, 5.9 Å apart.", "This is the lowest state found from seven collinear starts. The list's distances and energies, per Cu, are from rougher runs with fewer k-points, on the structure relaxed from parallel spins. With the full k-points, and relaxed only where that promised a gain, this state lies 4.1 meV per Cu below parallel spins. Relaxing this order promised next to no gain, so its structure is the one to which the parallel start relaxed. The list leaves out further states, from +0.6 up.", "The electrons with a U may settle in several states, and this is the lowest that a search found in this cell."]}}